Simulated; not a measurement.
{"formula": "BaAuScS3", "space_group": "P2_1/m", "property": "spin–orbit splittings at the band edges", "method": {"name": "r²SCAN with spin–orbit coupling", "program": "dft", "known_error": "In our tests on 11 semiconductors with no atom heavier than tellurium, r²SCAN's split-off energies were typically 5% under the measured ones (in Carrier and Wei, arXiv:cond-mat/0403409), while its gaps are usually too narrow, and its spin splittings have had only one test against measurement (Sakano et al., arXiv:1205.3005)."}, "notes": ["The bands, and so the gap, were made self-consistent with spin–orbit coupling, with no atom moved.", "The crystal has an inversion, which with time reversal keeps every level twofold, so no band's spins are split.", "The remaining notes are on the crystal's structure and ground state.", "The ground state's two gaps alone don't show whether spin–orbit coupling has inverted the bands."], "caution": "The crystal's structure or ground state is in some doubt; see the notes after the results.", "structure": {"cell": {"a": 8.078, "b": 3.964, "c": 9.141, "beta": 107.84}, "sites": [["Ba", "2e", 0.2206, 0.25, 0.2515], ["Au", "2e", 0.1189, 0.25, 0.5879], ["Sc", "2e", 0.6764, 0.25, 0.1566], ["S", "2e", 0.1093, 0.25, 0.8617], ["S", "2e", 0.5473, 0.25, 0.863], ["S", "2e", 0.7112, 0.25, 0.4526]], "relaxed_in": "r²SCAN", "starting_structure": "a calculated one from the Open Quantum Materials Database"}, "values": {"r²SCAN_gap_without_the_coupling_eV": 0.25, "r²SCAN_gap_with_the_coupling_eV": 0.21, "valence_top_at": "Γ", "conduction_bottom_at": "Γ", "valence_spin_splitting_meV": 0, "valence_spin_splitting_coefficient_α_eV_Å": 0, "conduction_spin_splitting_meV": 0, "conduction_spin_splitting_coefficient_α_eV_Å": 0}, "ground_state": {"method": "r²SCAN", "program": "dft", "energy_above_hull_meV_per_atom": 102, "magnetic_order": "none"}, "notes_on_the_results": {"notes": ["Without the coupling, neither edge is a threefold level that lies clear of the other bands, so no split-off energy is given.", "The remaining notes are on the crystal's structure and ground state.", "In r²SCAN, a gap as narrow as this crystal's is often half the real one, or less."]}, "run_times": {"this_property": ["r²SCAN+SOC single point with band energies (12 atoms, 60 k-points, with a search for the band edges over many further k-points): 16 s on 16 vCPUs (AMD EPYC)."]}}